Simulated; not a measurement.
{"formula": "SrCa7", "space_group": "Fm-3m", "property": "electric field gradients and quadrupole couplings", "method": {"name": "r²SCAN", "program": "dft", "known_error": "In our tests on 74 crystals, 83 quadrupole couplings of various elements lay typically 10% from the measured ones, and within 25% four times in five, though small ones can be far off."}, "notes": ["The gradients are for atoms at rest. Vzz is the tensor's principal value of largest size. A coupling is the size of eQVzz/h, for the isotope's tabulated quadrupole moment Q (Stone, IAEA, INDC(NDS)-0833, 2021). A site's number counts its element's sites in the structure's order."], "structure": {"cell": {"a": 11.273}, "sites": [["Sr", "4a", 0, 0, 0], ["Ca", "4b", 0.5, 0.5, 0.5], ["Ca", "24d", 0, 0.25, 0.25]], "relaxed_in": "r²SCAN", "starting_structure": "a calculated one from the Alexandria database"}, "values": {"sites": {"Sr": {"Vzz_1e21_V_per_m2": 0.0}, "Ca1": {"Vzz_1e21_V_per_m2": 0.0}, "Ca2": {"Vzz_1e21_V_per_m2": 0.22, "asymmetry": 0.14, "Vzz_axis": "along ⟨110⟩ (towards a neighbouring Sr)", "isotope": "43Ca", "quadrupole_coupling_size_MHz": 0.219, "highest_NQR_line_MHz": 0.047}}}, "ground_state": {"method": "r²SCAN", "program": "dft", "energy_above_hull_meV_per_atom": 14, "magnetic_order": "none"}, "notes_on_the_results": {"notes": ["At Ca2, a coarser mesh of k-points changes the gradient by 7%."]}, "run_times": {"this_property": ["r²SCAN single point with electric field gradients (8 atoms, 11×11×11 k-mesh): 5 s on 16 vCPUs (AMD EPYC).", "r²SCAN single point with electric field gradients (8 atoms, 8×8×8 k-mesh): 8 s on 4 vCPUs (AMD EPYC).", "Together these used 1.9 vCPU-minutes."]}}